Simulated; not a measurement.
{"conductor": "NiAl (CsCl type)", "boundary": "Σ9 (221)[1-10] symmetric tilt boundary", "disorientation_deg": 38.9, "guest": "Cu in place of Al", "series": ["The resistance that guests add to the Σ9 (221)[1-10] symmetric tilt boundary of NiAl (CsCl type)", "The resistance that Cu adds to conductors' grain boundaries"], "method": "Landauer transmission at zero bias between two semi-infinite perfect crystals, from plane-wave PAW DFT in our DFT code, in r²SCAN, PBEsol and LAK (the meta-GGA of Lebeda, Aschebrock and Kümmel), all on one structure. The junction's potential comes from a slab of 102 atoms, with about 15 Å or more of each crystal, k-points that span 38 Å or more, a Gaussian smearing of 0.1 eV and no search for lower electronic states. Each crystal's potential comes from a bulk run of its own. The plane waves fade out smoothly around 480 eV in r²SCAN, 360 eV in PBEsol and 570 eV in LAK. The conductance per area, G, is averaged over the electrons' energies at 300 K, with the atoms at rest, and is summed over 646 inequivalent k-points in r²SCAN, which the program refined. With G₁ and G₂ the perfect crystals' ballistic conductances, the specific resistance is 1/G − (1/G₁ + 1/G₂)/2, a formula that takes the arriving electrons' directions to be randomised. 1 fΩ m² is 10⁻¹⁵ Ω m². Those sizes and methods are of the cell with 4.06 guests per nm². The clean boundary has the same cutoffs, in its own repeat.", "structure_found_by": "The clean boundary is flat, ordered and at 0 K. 5,180 trials on interatomic potentials, ranked by the learned potential PET-MAD, proposed its forms, at the crystal's own composition. r²SCAN relaxed the best in a periodic bicrystal, whose boundaries are about 14 Å apart, and this is the lowest that ended soundly, or the simplest that ties with it. It was then set between two perfect crystals at r²SCAN's lattice, which were held at the offset of that bicrystal's grains, and r²SCAN relaxed the 20 Å between them again, in a slab with about 7 Å or more of each. At 1.35 guests per nm², a learned potential proposed the guest's sites, r²SCAN relaxed 6 of them, and the lowest sound one was taken. Each denser cell starts from that site in a smaller repeat, with no new search, so it needn't be the lowest form at its coverage, and whether it would form wasn't calculated. Every cell was relaxed as a bicrystal with guests at one of its two boundaries, whose grains could part and slide, and then between perfect crystals as the clean one was. The guests are an ordered array, and not a random one. The dilute guest had no moment over 0.1 μB, so no cell has spin.", "tests": "On 15 ordered grain boundaries in 11 conductors, 25 Å of each crystal in the slab changed the resistance by at most 0.5%. Relaxing a region about 10 Å thicker around each of those boundaries changed its resistance by at most 2%. As a second code, SIESTA with TBtrans repeated 200 of our smaller ordered boundaries in PBEsol, on the same structures and by the same formula. Of those, 95 had a guest, and 183 were drawn at random. It gave no result on 2 more. Our DFT code's whole resistance differed from SIESTA's by a median 1.3%, and by at most 20%. In seven null tests, in which the guest was the host's own atom in a shaken supercell, the resistance came within 1.5% of the clean boundary's, and our margin for a real change is twice that. Without the refined run, what the guests add in the main method moved by a median 0.2% of the clean boundary's resistance, and by at most 3%, in 51 cells of 19 cases. A null test at copper's coherent twin was then 3.6% off, so without that run the margin is 7% at a boundary that reflects under a tenth.", "lab_check": "We found no usable measurement of what a known amount of an impurity adds to a boundary's resistance. On elemental metals' clean boundaries this method missed its lab check, as in earlier studies, since real polycrystals resisted up to several times as much.", "doubts": ["Some of these results are doubtful; see the notes after them."], "the_dilute_site": {"about": "In r²SCAN, PBEsol and RPBE, on r²SCAN's structures, scaled to each method's lattice, at a fixed length and at 0 K. A negative energy favours the boundary over the guest's lowest such site in the bulk. In 20 tests, twice the area moved such an energy by about 0.04 eV on average (3 to 6% of the mean size), and by 0.2 eV at most. The lab check above isn't of these energies.", "sort": "in place of Al", "distance_from_the_boundary's_plane_A": 2.24, "segregation_energy_eV": {"r²SCAN": -0.12, "PBEsol": -0.1, "RPBE": -0.11}}, "by_coverage": [{"guests_per_nm2": 1.35, "guests'_spacing_along_their_rows_and_between_those_A": [8.6, 8.6], "doubts": ["Some of these results are doubtful; see the notes after them."], "results": {"r²SCAN": {"specific_resistance_fOhm_m2": 1.11, "conductance_per_fOhm_m2": 0.4871, "perfect_crystal's_ballistic_conductance_per_fOhm_m2": 1.06, "percent_of_channels_reflected": 54.0, "program's_estimate_of_the_k_sum's_error_in_the_conductance_percent": 0.7}, "PBEsol": {"specific_resistance_fOhm_m2": 1.06, "conductance_per_fOhm_m2": 0.4993, "perfect_crystal's_ballistic_conductance_per_fOhm_m2": 1.06, "percent_of_channels_reflected": 53.1, "program's_estimate_of_the_k_sum's_error_in_the_conductance_percent": 0.6}, "LAK": {"specific_resistance_fOhm_m2": 1.17, "conductance_per_fOhm_m2": 0.4737, "perfect_crystal's_ballistic_conductance_per_fOhm_m2": 1.06, "percent_of_channels_reflected": 55.2, "program's_estimate_of_the_k_sum's_error_in_the_conductance_percent": 0.7}}, "clean_boundary's_specific_resistance_fOhm_m2": {"r²SCAN": 1.11, "PBEsol": 1.06, "LAK": 1.18}, "added_resistance_fOhm_m2": {"r²SCAN": -0.01, "PBEsol": 0.0, "LAK": -0.01}, "added_as_percent_of_the_clean": {"r²SCAN": 0, "PBEsol": 0, "LAK": -1}, "agreement": "The change is within our margin of 3% in every method.", "in_r²SCAN": {"guest's_neighbours_within_1.25_times_its_shortest_bonds_A": {"Ni": [2.42, 2.47, 2.47, 2.52, 2.52, 2.56, 2.88], "Al": [2.48, 2.72, 2.72, 2.76, 3.0, 3.0]}, "widening_over_the_clean_boundary_A": -0.04, "grains'_slide_from_the_start_A": 0.02, "largest_change_in_a_distance_under_3.5_A_from_the_start_A": 0.02, "guest's_Bader_charge_e": -0.34}, "notes_on_the_results": {"doubts": ["In r²SCAN and PBEsol and LAK this cell or the clean one lacks the second, refined self-consistent run, so their difference is less sure."]}}, {"guests_per_nm2": 4.06, "guests'_spacing_along_their_rows_and_between_those_A": [4.0, 6.1], "doubts": ["Some of these results are doubtful; see the notes after them."], "results": {"r²SCAN": {"specific_resistance_fOhm_m2": 1.12, "conductance_per_fOhm_m2": 0.4854, "perfect_crystal's_ballistic_conductance_per_fOhm_m2": 1.06, "percent_of_channels_reflected": 54.3, "program's_estimate_of_the_k_sum's_error_in_the_conductance_percent": 0.7}, "PBEsol": {"specific_resistance_fOhm_m2": 1.08, "conductance_per_fOhm_m2": 0.496, "perfect_crystal's_ballistic_conductance_per_fOhm_m2": 1.06, "percent_of_channels_reflected": 53.4, "program's_estimate_of_the_k_sum's_error_in_the_conductance_percent": 0.7}, "LAK": {"specific_resistance_fOhm_m2": 1.17, "conductance_per_fOhm_m2": 0.4732, "perfect_crystal's_ballistic_conductance_per_fOhm_m2": 1.06, "percent_of_channels_reflected": 55.2, "program's_estimate_of_the_k_sum's_error_in_the_conductance_percent": 0.6}}, "clean_boundary's_specific_resistance_fOhm_m2": {"r²SCAN": 1.11, "PBEsol": 1.06, "LAK": 1.18}, "added_resistance_fOhm_m2": {"r²SCAN": 0.0, "PBEsol": 0.02, "LAK": -0.01}, "added_as_percent_of_the_clean": {"r²SCAN": 0, "PBEsol": 1, "LAK": -1}, "agreement": "The change is within our margin of 3% in every method.", "in_r²SCAN": {"guest's_neighbours_within_1.25_times_its_shortest_bonds_A": {"Ni": [2.43, 2.48, 2.48, 2.48, 2.48, 2.52, 2.98], "Al": [2.46, 2.73, 2.75, 2.75, 2.92, 2.92]}, "widening_over_the_clean_boundary_A": -0.13, "grains'_slide_from_the_start_A": 0.15, "largest_change_in_a_distance_under_3.5_A_from_the_start_A": 0.13, "guest's_Bader_charge_e": -0.34}, "notes_on_the_results": {"doubts": ["In r²SCAN and PBEsol and LAK this cell or the clean one lacks the second, refined self-consistent run, so their difference is less sure."]}}], "the_boundary": {"about": "In r²SCAN, for the clean boundary in the periodic bicrystal. A bond joins unlike atoms within 3.1 Å. An atom is disturbed if its neighbours lie, as a root mean square, over a tenth of the shortest bond from their places in either grain.", "lattice_constants_A": [2.864, 2.864, 2.864], "energy_J_m2": 1.198, "excess_volume_A3_per_A2": 0.5, "repeat's_area_A2": 24.6, "the_boundary's_plane_is": "no mirror or glide plane", "disturbed_atoms_per_nm2": 61.0, "net_bonds_missing_per_nm2": 24.4, "shortest_distances_A": {"bicrystal": {"Al–Al": 2.65, "Al–Ni": 2.34, "Ni–Ni": 2.4}, "bulk": {"Al–Al": 2.86, "Al–Ni": 2.48, "Ni–Ni": 2.86}}}, "structure_at_4.06_guests_per_nm2": {"guest's_place_among_the_atoms_between_counted_from_0": 23, "repeat_in_the_plane_A": [[4.05, 0.0, 0.0], [2.025, 6.075, 0.0]], "lower_crystal": {"fills_the_heights_below_A": 4.274, "vectors_A": [[4.05, 0.0, 0.0], [-2.025, 6.075, 0.0], [0.0, -2.7, 0.9546]], "atoms_A": [["Ni", 2.026, 4.874, 4.513], ["Al", 2.026, 4.199, 6.899]]}, "atoms_between_A": [["Ni", 2.026, 4.876, 4.511], ["Al", 4.051, 3.525, 4.992], ["Ni", 2.026, 2.168, 5.458], ["Al", 4.051, 0.828, 5.955], ["Ni", 4.051, 5.558, 6.412], ["Al", 2.026, 4.201, 6.892], ["Ni", 4.051, 2.86, 7.382], ["Al", 2.026, 1.509, 7.852], ["Ni", 4.051, 0.141, 8.357], ["Al", 4.051, 4.876, 8.777], ["Ni", 2.026, 3.558, 9.295], ["Al", 4.051, 2.135, 9.756], ["Ni", 2.026, 0.77, 10.173], ["Al", 2.026, 5.591, 10.904], ["Ni", 4.051, 4.13, 11.062], ["Al", 2.026, 2.823, 11.634], ["Ni", 4.051, 1.728, 12.251], ["Ni", 2.026, 0.114, 12.485], ["Al", 4.051, 3.854, 13.513], ["Al", 2.026, 5.868, 13.7], ["Al", 2.026, 1.786, 14.16], ["Ni", 2.025, 3.976, 15.029], ["Ni", 4.05, 5.602, 15.197], ["Cu", 4.05, 0.722, 15.974], ["Al", 4.05, 3.398, 16.52], ["Ni", 2.025, 2.035, 16.546], ["Ni", 2.025, 4.68, 17.346], ["Al", 4.05, 6.06, 17.687], ["Ni", 4.05, 1.431, 18.299], ["Al", 2.025, 2.757, 18.778], ["Ni", 4.05, 4.094, 19.153], ["Al", 2.025, 5.444, 19.658], ["Ni", 2.025, 0.716, 20.121], ["Al", 4.05, 2.075, 20.638], ["Ni", 2.025, 3.432, 21.131], ["Al", 4.05, 4.77, 21.565], ["Ni", 4.05, 0.037, 22.048], ["Al", 2.025, 1.387, 22.531], ["Ni", 4.05, 2.74, 23.008], ["Al", 2.025, 4.091, 23.496]], "upper_crystal": {"fills_the_heights_above_A": 23.726, "vectors_A": [[-4.05, 0.0, 0.0], [2.025, -6.075, 0.0], [0.0, 2.7, 0.9546]], "atoms_A": [["Ni", 4.05, 1.387, 18.237], ["Al", 4.05, 2.062, 20.624]]}}, "notes_on_the_results": {"doubts": ["Few or none of the search's random starts led straight to this form, so a lower one may well exist."]}, "run_times": ["r²SCAN relaxation between two leads, in our DFT code (70 atoms): 10 s on one H200.", "r²SCAN relaxation of a bicrystal and its third vector, in our DFT code, 2 runs (168 atoms): 56 to 625 s each on 32 vCPUs (AMD EPYC 9755, Intel Xeon).", "r²SCAN relaxation between two leads, in our DFT code, 2 runs (70 to 213 atoms): 79 to 490 s each on 32 vCPUs (AMD EPYC 9755, Intel Xeon).", "r²SCAN transmission in our DFT code (309 atoms): 350 s on one H100.", "PBEsol transmission in our DFT code (309 atoms): 302 s on one H100.", "LAK transmission in our DFT code (309 atoms): 438 s on one H100.", "r²SCAN transmission in our DFT code, 2 runs (102 atoms): 524 to 699 s each on 32 vCPUs (AMD EPYC 9755, Intel Xeon).", "PBEsol transmission in our DFT code, 2 runs (102 atoms): 568 to 582 s each on 32 vCPUs (AMD EPYC 9755, Intel Xeon).", "LAK transmission in our DFT code, 2 runs (102 atoms): 718 to 1,581 s each on 32 vCPUs (Intel Xeon).", "r²SCAN relaxation of a bicrystal and its third vector, in our DFT code, 2 runs (56 atoms): 34 to 105 s each on 16 vCPUs (AMD EPYC 9755, Intel Xeon 6975P-C)."]}